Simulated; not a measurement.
{"formula": "LiInW2O8", "space_group": "C2/c", "property": "surface energy and band edges", "of": {"face": "(1 1 0)", "termination": "O, with O at 1.20 Å beneath it as cut"}, "method": {"name": "r²SCAN on a slab, with HSE06 for the band edges that are marked so", "program": "dft", "known_error": "In our tests on ten faces, ionisation energies were on average 0.4 eV off in HSE06 and 0.8 in r²SCAN, and up to 1.1 and 1.7 too low (MgO), and seven faces' affinities 0.3 and 0.4 eV off on average, and up to 0.9 and 1.2; the surface energy is untested."}, "notes": ["The band edges are the crystal's own, and leave out the face's states in the gap.", "The cut isn't flat, but goes round some atoms.", "The cut breaks 10.7 Li–O (2.05 to 2.12 Å) and 5.4 In–O (2.22 Å) bonds per nm², for the two new faces together.", "The slab is bare and stoichiometric. A learned potential (PET-OMat) chose its cut and starting positions, from which r²SCAN relaxed it, with its middle held. A reconstruction may have been missed.", "The values leave out spin–orbit coupling.", "The remaining notes are on the crystal's structure and ground state.", "In a wide-gap oxide of Ti, V, Nb, Ta, Mo or W, the gap in r²SCAN is typically 0 to 15% below the measured edge of absorption, by our tests."], "structure": {"cell": {"a": 9.594, "b": 11.665, "c": 4.947, "beta": 90.96}, "sites": [["Li", "4e", 0, 0.1476, 0.25], ["In", "4e", 0, 0.6636, 0.25], ["W", "8f", 0.2421, 0.0899, 0.7474], ["O", "8f", 0.1288, 0.3175, 0.1038], ["O", "8f", 0.121, 0.1882, 0.5994], ["O", "8f", 0.1444, 0.4473, 0.5624], ["O", "8f", 0.1438, 0.0493, 0.0548]], "relaxed_in": "r²SCAN", "starting_structure": "a measured one from the Crystallography Open Database", "slab": {"atoms": 72, "thickness_A": 22.2, "surface_cell": {"a": 4.95, "b": 7.55, "gamma": 89.4}}}, "values": {"surface_energy_J_per_m2": 0.65, "ionisation_energy_eV": 8.9, "electron_affinity_eV": 5.31, "ionisation_energy_hse06_eV": 9.71, "electron_affinity_hse06_eV": 5.09, "gap_at_face_eV": 3.32, "filled_surface_states_above_valence_top_eV": 0.27, "tensile_surface_stress_averaged_over_directions_N_per_m": 1.0, "outer_atoms_move_out_from_slab_middle_A": {"O": 0.04}}, "ground_state": {"method": "r²SCAN", "program": "dft", "energy_above_hull_meV_per_atom": 0, "magnetic_order": "none"}, "run_times": {"this_property": ["The learned potential PET-OMat, first guess at the structure, which DFT may not use (24 atoms): 11 s on 4 vCPUs (Intel Xeon).", "The learned potential PET-OMat, screening and relaxations of candidate slabs, 4 runs: from 1.8 min (at most 128 atoms, 1 face) to 14 min (at most 128 atoms, 13 faces) on 16 vCPUs, summing to 24 min.", "r²SCAN relaxation in a fixed cell, 6 runs (cell with vacuum): from 25 s (48 atoms, 12 k-points, 7 steps) to 95 s (120 atoms, 8 k-points, 9 steps) on 16 vCPUs, summing to 4.8 min.", "r²SCAN single point, 8 runs (cell with vacuum): from 10 s (48 atoms, 6 k-points) to 56 s (120 atoms, 10 k-points) on 16 vCPUs (AMD EPYC), summing to 3.3 min.", "r²SCAN single point, 4 runs: from 15 s (24 atoms, 70 k-points) to 24 s (48 atoms, 6 k-points, cell with vacuum) on 4 vCPUs (AMD EPYC), summing to 81 s.", "r²SCAN single point with band energies, 3 runs (cell with vacuum): from 24 s (72 atoms, 15 k-points, bands at 22 k-points) to 1.7 min (120 atoms, 10 k-points, bands at 22 k-points) on 16 vCPUs (AMD EPYC), summing to 3.0 min.", "r²SCAN single point with band energies, 2 runs (24 atoms, bands at 1 k-point): 8 s (24 k-points) and 10 s (30 k-points) on 4 vCPUs (AMD EPYC).", "HSE06 single point with band energies (24 atoms, 24 k-points, bands at 1 k-point): 17 s on 16 vCPUs (AMD EPYC).", "HSE06 single point, 3 runs (cell with vacuum): from 40 s (48 atoms, 6 k-points) to 89 s (72 atoms, 3 k-points) on 16 vCPUs, summing to 3.0 min.", "Together these used 10 vCPU-hours.", "These runs were for 3 cuts of its faces together."]}}